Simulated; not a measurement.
{"formula": "Ba8MgZn2", "space_group": "C2/m", "property": "orbital make-up of the electronic states", "method": {"name": "r²SCAN, with Löwdin's projections of the states", "program": "our DFT code", "known_error": "In our tests on 61 crystals, our DFT code and VASP agreed within 0.05 eV on a centre and 1 point on a share nine times in ten, but another choice of orbitals often changes a share by 10 to 60% of itself, and typically moves a centre by 0.1 eV, or by 0.3 for an early metal's d and 0.7 for a metal's p."}, "notes": ["Our DFT code projects the states on free atoms' orbitals, made orthogonal by Löwdin's method, and our own script averages over energy, so counts and shares are approximate.", "A shell's centre is the mean energy of the middle 80% of its filled states, over all its element's atoms, and its marks are the means around their 10% and 90% points. Its count includes its share of the bonds, so a formally empty shell has one too.", "In our tests against measurement (in arXiv:1505.05245 and arXiv:2007.11150), r²SCAN put the d states of Zn and Cd 1.6 to 3.2 eV too high.", "Energies are from the Fermi level, and states are counted down to −17 eV. A shell may have gaps between its marks, so its centre is a mean and needn't be a level. Weight in a distant band can pull a mark far out, and the centre too.", "Densities of states are of both spins, and are converged to about 5%, except beside narrow peaks and in dips. Those at the Fermi level are averaged over about 0.1 eV, so beside a steep edge they take in its tail.", "The rest of the states lies in shells that aren't named, such as most elements' outer s, or in no orbital, as between the atoms. Most metals' empty p shells aren't projected on, so their neighbours' counts and shares take in part of that weight.", "The empty d shell of Ba is projected on for the shares, and not for the counts.", "The d shell of Ba is wide enough to take in part of the neighbours' states, so its weight at the Fermi level can be too high.", "These states are calculated without spin–orbit coupling, which would split Ba 5p."], "caution": "The crystal's structure or ground state is in some doubt; see the notes after the results.", "structure": {"cell": {"a": 21.464, "b": 6.02, "c": 8.463, "beta": 108.58}, "sites": [["Ba", "4i", 0.0974, 0, 0.4655], ["Ba", "4i", 0.1773, 0, 0.9735], ["Ba", "4i", 0.3021, 0, 0.676], ["Ba", "4i", 0.4598, 0, 0.2055], ["Mg", "2a", 0, 0, 0], ["Zn", "4i", 0.315, 0, 0.2926]], "relaxed_in": "r²SCAN", "starting_structure": "a calculated one from the Alexandria database"}, "values": {"filled_shells": {"Ba 5p": {"electrons_per_atom": 6.0, "centre_eV": -14.52, "lower_mark_eV": -14.8, "upper_mark_eV": -14.3}, "Zn 3d": {"electrons_per_atom": 10.0, "centre_eV": -7.01, "lower_mark_eV": -7.1, "upper_mark_eV": -6.9}}, "states_at_the_fermi_level_per_eV_per_atom": 0.9, "mean_states_per_eV_per_atom_in_ranges_from_the_fermi_level": {"−1.5 to 0 eV": 0.94, "−0.3 to 0 eV": 1.17, "0 to 0.3 eV": 1.04, "0 to 1.5 eV": 1.31}, "shares_at_the_fermi_level_percent": {"Ba 5d": 75, "the rest": 25}, "states_at_the_fermi_level_per_eV_per_atom_of_its_element": {"Ba 5d": 0.92, "Zn 3d": 0.004}}, "ground_state": {"method": "r²SCAN", "program": "our DFT code", "energy_above_hull_meV_per_atom": 47, "magnetic_order": "ferromagnetic", "kind_of_order_is_decided_in_this_method": false}, "notes_on_the_results": {"notes": ["Within 1.5 eV of the Fermi level the density of states, per eV and atom and averaged over about 0.1 eV, is highest (1.78) at +1.30 eV. Within 1.5 eV of the Fermi level it is lowest (0.41) at the lower end of that range.", "The remaining notes are on the crystal's structure and ground state.", "DFT often gives a metal weak moments that the real one lacks, so this one's may not be real."]}, "run_times": {"this_property": ["Our DFT code, r²SCAN single point with density of states, 4 runs (11 atoms, 1,152-point k-mesh for the density of states, spin-polarised): from 9.6 min (700 k-points) to 16 min (180 k-points) on 16 vCPUs (AMD EPYC), summing to 50 min.", "Of these, the runs added for the analysis of the shells (methods run: r²SCAN) used 6.7 vCPU-hours.", "Of these, the runs added for the analysis of the Fermi level (methods run: r²SCAN) used 6.7 vCPU-hours.", "A calculation may also rest on runs that weren't added for it."]}}